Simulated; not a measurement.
{"formula": "RbY(TeO3)2", "space_group": "Pnma", "property": "a calculation that gave no result", "of": "a U for most anions' p and metals' d shells, and the gap", "method": {"name": "ACBN0, starting from the crystal as relaxed in r²SCAN", "program": "Octopus 16.4", "in_general": "ACBN0 gives most anions' p shells and most metals' filled or filling d shells a U, from their Hartree–Fock energy, self-consistently in PBEsol without spin–orbit coupling. Its orbitals aren't orthogonalised, which can change gaps by 1 eV. A magnet starts from its ground state's order, and its orbitals' states aren't searched. On 67 crystals, four magnetic, our tests missed measured gaps by 0.5 eV on average, and by up to 2.4. Our own scripts read the gaps from them."}, "notes": ["Its times may leave out other runs that it had begun."], "structure": {"cell": {"a": 13.821, "b": 6.062, "c": 8.679}, "sites": [["Rb", "4c", 0.1338, 0.25, 0.0045], ["Y", "4c", 0.4073, 0.25, 0.7875], ["Te", "4c", 0.1954, 0.25, 0.506], ["Te", "4c", 0.4232, 0.25, 0.2165], ["O", "4c", 0.3273, 0.25, 0.5571], ["O", "4c", 0.4778, 0.25, 0.0203], ["O", "8d", 0.0081, 0.5143, 0.8003], ["O", "8d", 0.1985, 0.0131, 0.3691]], "relaxed_in": "r²SCAN", "starting_structure": "a measured one from the Crystallography Open Database"}, "notes_on_the_results": {"notes": ["The calculation was stopped at our limit on time or memory, which doesn't show that ACBN0 fails here."]}, "run_times": {"this_calculation": ["Octopus, PBEsol ACBN0 self-consistent DFT+U ground state, unfinished (40 atoms, 16 k-points, 36×52×82 real-space grid): 18 min on 32 vCPUs (Intel Xeon)."]}}